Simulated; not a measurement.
{"property": "formation energy and charge levels of a defect in a 2D semiconductor or insulator", "host": "monolayer MoSSe (Janus 2H)", "formula": "MoSSe", "defect": "an adatom of C on the Se face", "symbol": "C_ad", "series": ["Adatoms on the Se face, in monolayer MoSSe, with what is put in changing", "Monolayers with C as an adatom, with the host changing"], "method": "Plane-wave PAW DFT in our DFT code, on a free-standing monolayer that repeats only in its plane, with no symmetry and no vibrations. r²SCAN+rVV10 made 94 rough relaxations in a cell of 48 sites at one k-point, from different sites, remade bonds, random moves and net spins, and from the lowest neutral shapes among 120 relaxations in a learned potential. The search had no starts from the learned potential PET-MAD. In 3,051 other cases its starts gave a neutral form over 0.1 eV (4% of a typical gap) below the other first starts' in 1.0%, and such a form of another defect in 2.4%. That test covered only neutral states. r²SCAN+rVV10 relaxed the lowest few at each charge in the main cell of 108 sites at Γ, and HSE06, which has no dispersion here, relaxed the lowest few of those, and each charge's shape at the next. r²SCAN+rVV10 also tried HSE06's lowest. rev-vdW-DF2 relaxed only r²SCAN+rVV10's lowest, or failing that HSE06's. Each of these three functionals has its own lattice, which is held. Forces were brought under 0.025 eV/Å. The charges from −2 to +2 were tried. The screened hybrid is a single point on HSE06's structure. It is r²SCAN with a share of exact exchange that follows the sheet's calculated screening, from 6% at short range to 100% at long range. Spin–orbit coupling is only in the values that name it, which are single points with any moment along the normal. Each listed charge's lowest state in the main cell was tested by our DFT code's search for lower electronic states. A charged cell is corrected to a lone defect by our own form of the dielectric-slab correction (after Komsa and others, Phys. Rev. X 4, 031044), with r²SCAN+rVV10's static polarisabilities and the far atoms' potentials. VASP 6.6.1 repeated r²SCAN+rVV10's structures as single points.", "lab_check_and_known_error": "This kind missed its lab check for levels, sites and ionisation energies, and passed it for the type of doping. The levels were measured by tunnelling in Mo and W dichalcogenides on substrates, while these sheets are free, and are themselves uncertain by 0.1 to 0.35 eV. With spin–orbit shifts added, HSE06's one-electron levels missed 21 measured depths by 0.30 eV on average (14% of the gap, against a mark of 10%), mostly by being shallower, and ordered 87% of clearly different pairs rightly. Its charge transition levels missed 12 by 0.29 eV (15%), the screened hybrid's by 0.27 (14%), and both ordered only 55% rightly. HSE06 had the measured type of doping in 24 of 26 cases, and the site, shape or spin in 10 of 14, some of them measured on thicker crystals, and two hosts' ionisation energies missed by 3% on average. Before doubtful measurements were set aside those were 25 of 29, 10 of 15 and, for three hosts, 6%. No formation energy was checked against a measurement. In r²SCAN+rVV10, and mostly in Mo and W dichalcogenides, a cell about twice as large moved formation energies and levels by 0.02 eV on average (under 1% of the mean energy or gap), though a shallow carrier's can move by 0.2. In that functional VASP repeated 49 formation energies to 0.02 eV on average (0.7% of their mean size), and 99 levels to under 0.01 eV (0.3% of the gap). In 59 cases from across this kind, a search with three times the starts found an HSE06 state that was over 0.1 eV lower (4% of a typical gap) at 10 of 195 charges, by up to 0.85 eV, though at none in a Mo or W dichalcogenide.", "definitions": "A defect counts as named while its guests stay near their sites and no other atom leaves its own by most of a bond. Other defects of the same atoms, such as swaps, weren't searched in full. Charge transition levels are thermodynamic, between the lowest shapes and spins found at each charge, and include the weakly screened energy of charging a sheet in vacuum. Of the band gaps, only the screened hybrid's and G₀W₀'s have that energy too, so a level just beyond another method's edge (a negative depth) can be inside a free sheet's gap. The screened hybrid's depths can be a few tenths of an eV too large, as its gap is mostly wider than G₀W₀'s and lacks spin–orbit coupling. A substrate or a dielectric would narrow the gap, and make donors and acceptors shallower. A carrier spreads over the cell if its mean weight on the outer half of the atoms is over 60% of that on all. A charge that is only such a carrier isn't counted, and a method that doesn't hold a charge has no value for its levels. A defect that is positive at mid-gap acts as a donor, and one that is negative as an acceptor, while a neutral one may still be a deep trap. There two charges are given where a level lies within 0.1 eV, and a neutral defect's spread carrier counts as given up. The screening length is 2π times the in-plane polarisability. One-electron levels are Kohn–Sham eigenvalues above that method's valence band, aligned by the far atoms with no charge correction. They're among the ten bands on either side of the last filled one, less those that spread over the cell. Without spin or spin–orbit coupling each holds two electrons. HSE06's solid reservoirs have r²SCAN+rVV10's cells, which are scaled to its own minimum unless they hold layers, chains or molecules. In a limit that is rich in one of the host's elements, the monolayer sets the other's, and no further compound is considered. A method in which the monolayer is unstable against its elements has no such limits. Heights count from the bent sheet, and nearest atoms are in Å from the defect's middle, with z along the normal. Moments are Hirshfeld's. A small v is a vacancy.", "notes": ["In HSE06 and r²SCAN+rVV10 neutral C_ad is metastable, since the same atoms are lower as another defect, which is described at the end. No barrier between them was calculated, and no other neutral value is of that form.", "In HSE06 the level to the charge -2 lies well inside the conduction band, and isn't listed.", "In the screened hybrid the charge +2 is stable over less than 0.15 eV, which is within the method's error."], "host_values": {"vacuum": "Energies count from the mean of the two faces' vacuum levels. In HSE06 that of the S face, at positive z, lies 0.78 eV above the Se face's.", "lattice_constants_Å": {"HSE06": [3.215], "r²SCAN+rVV10": [3.237], "rev-vdW-DF2": [3.236]}, "bonds_in_HSE06_Å": {"Mo–S": [2.4], "Mo–Se": [2.5]}, "band_gap_eV": {"HSE06": 2.1, "screened hybrid": 2.59, "r²SCAN+rVV10": 1.67, "rev-vdW-DF2": 1.61, "r²SCAN+rVV10 with spin–orbit coupling": 1.6, "G₀W₀ from r²SCAN, on HSE06's structure": 2.33}, "valence_band_from_the_vacuum_eV": {"HSE06": -6.07, "screened hybrid": -6.33, "r²SCAN+rVV10": -5.88, "rev-vdW-DF2": -5.86, "r²SCAN+rVV10 with spin–orbit coupling": -5.82}, "static_screening_length_in_r²SCAN+rVV10_Å": 46.3, "formation_energy_eV_per_formula_unit": {"HSE06": -2.58, "r²SCAN+rVV10": -2.38, "rev-vdW-DF2": -2.23}}, "formation_energy_when_neutral_eV": {"caution": "Some of these results are doubtful; see the notes after them.", "from graphite": {"HSE06": 5.15, "r²SCAN+rVV10": 5.17, "rev-vdW-DF2": 5.2, "r²SCAN+rVV10 in VASP": 5.16}, "notes_on_the_results": {"caution": ["At the charge 0 the adatom has sunk in and pushed the atom under it towards the other face, nearly as a split interstitial, so this isn't a plain adatom's value. At the charge 0 the same atoms were 1.8 eV lower as another defect, in HSE06, which isn't counted."]}}, "energy_released_as_the_free_neutral_atom_joins_the_sheet_eV": {"HSE06": 2.54, "r²SCAN+rVV10": 2.54, "rev-vdW-DF2": 2.61}, "charge_with_the_Fermi_level_at_mid_gap": {"HSE06": "0", "screened hybrid": "0", "r²SCAN+rVV10": "0", "rev-vdW-DF2": "0"}, "charges_stable_within_the_gap": {"HSE06": [1, 0], "screened hybrid": [2, 1, 0, -1]}, "charge_transition_levels": [{"transition": "(+2/+1)", "caution": "Some of these results are doubtful; see the notes after them.", "from_the_vacuum_eV": {"HSE06": -6.33, "screened hybrid": -6.29, "r²SCAN+rVV10": -6.27, "rev-vdW-DF2": -6.19, "r²SCAN+rVV10 with spin–orbit coupling": -6.27, "r²SCAN+rVV10 in VASP": -6.28}, "above_the_valence_band_eV": {"HSE06": -0.26, "screened hybrid": 0.05, "r²SCAN+rVV10": -0.39, "rev-vdW-DF2": -0.32, "r²SCAN+rVV10 with spin–orbit coupling": -0.45}, "below_the_conduction_band_eV": {"HSE06": 2.36, "screened hybrid": 2.54, "r²SCAN+rVV10": 2.06, "rev-vdW-DF2": 1.94, "r²SCAN+rVV10 with spin–orbit coupling": 2.05}, "notes_on_the_results": {"caution": ["At the charge +2 the same atoms were 1.0 eV lower as another defect, in r²SCAN+rVV10's rough search, which isn't counted. At the charge +1 the same atoms were 1.3 eV lower as another defect, in r²SCAN+rVV10's rough search, which isn't counted."]}}, {"transition": "(+1/0)", "caution": "Some of these results are doubtful; see the notes after them.", "from_the_vacuum_eV": {"HSE06": -5.45, "screened hybrid": -5.44, "r²SCAN+rVV10": -5.45, "rev-vdW-DF2": -5.34, "r²SCAN+rVV10 with spin–orbit coupling": -5.45, "r²SCAN+rVV10 in VASP": -5.46}, "above_the_valence_band_eV": {"HSE06": 0.62, "screened hybrid": 0.9, "r²SCAN+rVV10": 0.43, "rev-vdW-DF2": 0.52, "r²SCAN+rVV10 with spin–orbit coupling": 0.37}, "below_the_conduction_band_eV": {"HSE06": 1.48, "screened hybrid": 1.7, "r²SCAN+rVV10": 1.24, "rev-vdW-DF2": 1.09, "r²SCAN+rVV10 with spin–orbit coupling": 1.23}, "notes_on_the_results": {"caution": ["At the charge 0 the adatom has sunk in and pushed the atom under it towards the other face, nearly as a split interstitial, so this level may join two forms. At the charge +1 the same atoms were 1.3 eV lower as another defect, in r²SCAN+rVV10's rough search, which isn't counted. At the charge 0 the same atoms were 1.8 eV lower as another defect, in HSE06, which isn't counted."]}}, {"transition": "(0/-1)", "caution": "Some of these results are doubtful; see the notes after them.", "from_the_vacuum_eV": {"HSE06": -3.91, "screened hybrid": -3.92, "r²SCAN+rVV10": -3.99, "rev-vdW-DF2": -4.15, "r²SCAN+rVV10 with spin–orbit coupling": -3.98, "r²SCAN+rVV10 in VASP": -3.99}, "above_the_valence_band_eV": {"HSE06": 2.15, "screened hybrid": 2.42, "r²SCAN+rVV10": 1.89, "rev-vdW-DF2": 1.71, "r²SCAN+rVV10 with spin–orbit coupling": 1.83}, "below_the_conduction_band_eV": {"HSE06": -0.05, "screened hybrid": 0.17, "r²SCAN+rVV10": -0.23, "rev-vdW-DF2": -0.1, "r²SCAN+rVV10 with spin–orbit coupling": -0.23}, "notes_on_the_results": {"caution": ["At the charges 0 and -1 the adatom has sunk in and pushed the atom under it towards the other face, nearly as a split interstitial, so this isn't a plain adatom's value. At the charge 0 the same atoms were 1.8 eV lower as another defect, in HSE06, which isn't counted. At the charge -1 the same atoms were 1.1 eV lower as another defect, in r²SCAN+rVV10's rough search, which may be this same form."]}}], "agreement_of_the_methods": "HSE06, r²SCAN+rVV10 and rev-vdW-DF2 agree on the sign of the formation energy from the elements, and span 0.05 eV, or 1% of the largest. HSE06, screened hybrid, r²SCAN+rVV10 and rev-vdW-DF2 agree on its charge at mid-gap. From the vacuum, the 4 functionals' (+2/+1) levels span 0.14 eV, or 7% of HSE06's gap. From the vacuum, the 4 functionals' (+1/0) levels span 0.11 eV, or 5% of HSE06's gap. From the vacuum, the 4 functionals' (0/-1) levels span 0.24 eV, or 11% of HSE06's gap.", "states": [{"charge": 2, "method": "HSE06", "net_spin_μB": 0, "structure": "One C lies 0.17 Å beyond the sheet's outer plane of atoms, in line with a site of Mo along the normal, with 3 Se at 1.93 Å and 1 Mo at 2.03 Å.", "Bader_charges_e": ["C -0.88"], "one_electron_levels_in_the_gap_eV": {"HSE06": ["1.26 (×2): empty, 64% on Mo, 20% on Se, 13% on S", "1.98 (×2): empty, 57% on Mo, 27% on Se, 14% on S"], "r²SCAN+rVV10 with spin–orbit coupling": ["0.74 (×4): empty", "1.44 (×4): empty"]}, "charge_correction_eV": 2.96, "nearest_atoms": ["C 0.00 0.00 -1.79", "Se -1.67 -0.96 -1.77", "Se 1.67 -0.96 -1.77", "Se 0.00 1.92 -1.77", "Mo 0.00 0.00 0.24", "Mo 1.62 2.75 0.07", "Mo 3.19 0.03 0.07", "Mo -1.57 -2.78 0.07", "Mo -3.19 0.03 0.07", "Mo -1.62 2.75 0.07", "Mo 1.57 -2.78 0.07", "Se 3.25 1.87 -1.62", "Se 0.00 -3.75 -1.62", "Se -3.25 1.87 -1.62"]}, {"charge": 1, "method": "HSE06", "net_spin_μB": 1, "structure": "One C lies 1.58 Å from the sheet's middle plane, in line with a site of Mo along the normal, with 3 Se at 1.91 (×2) and 1.95 Å and 1 Mo at 2.02 Å. Of the host's atoms, these have drawn apart: Mo–Se from 2.50 to 2.99 Å (×2).", "largest_moments_μB": ["Mo 0.76"], "Bader_charges_e": ["C -0.89"], "one_electron_levels_in_the_gap_eV": {"HSE06": ["0.23: up, filled, 63% on Mo, 20% on Se, 15% on S", "1.42: up, empty, 64% on Mo, 20% on Se, 13% on S", "1.65: down, empty, 64% on Mo, 18% on Se, 14% on S", "1.89: down, empty, 65% on Mo, 18% on Se, 15% on S"], "r²SCAN+rVV10 with spin–orbit coupling": ["0.37: filled", "0.87: empty", "1.13: empty", "1.35: empty", "1.57: empty"]}, "charge_correction_eV": 0.74, "nearest_atoms": ["C 0.00 0.00 -1.55", "Se 0.07 1.89 -1.79", "Se -1.60 -1.01 -1.79", "Se 1.68 -0.97 -1.64", "Mo 0.11 -0.06 0.47", "Mo -1.54 2.72 0.09", "Mo -3.13 -0.03 0.09", "Mo 1.69 2.71 0.10", "Mo -1.51 -2.82 0.10", "Se -3.15 1.82 -1.60", "Mo 3.30 -0.01 0.13", "Mo 1.66 -2.85 0.13", "S 0.06 1.89 1.71", "S -1.61 -1.00 1.71", "Se 3.31 1.81 -1.58", "Se 0.08 -3.77 -1.58"]}, {"charge": 0, "method": "HSE06", "net_spin_μB": 2, "structure": "One C lies 1.43 Å from the sheet's middle plane, in line with a site of Mo along the normal, with 3 Se at 1.92 Å and 1 Mo at 2.05 Å. Of the host's atoms, these have drawn apart: Mo–Se from 2.50 to 3.05 Å (×3).", "largest_moments_μB": ["Mo 1.41"], "Bader_charges_e": ["C -0.86"], "one_electron_levels_in_the_gap_eV": {"HSE06": ["0.06: up, filled, 56% on Mo, 30% on S, 11% on Se", "0.48 (×2): up, filled, 63% on Mo, 19% on Se, 15% on S", "0.08: down, filled, 57% on Mo, 30% on S, 11% on Se"], "r²SCAN+rVV10 with spin–orbit coupling": ["0.07 (×2): filled", "0.56 (×2): filled", "1.59: empty"]}, "nearest_atoms": ["C 0.00 0.00 -1.34", "Se -1.64 -0.94 -1.69", "Se 1.64 -0.95 -1.69", "Se 0.00 1.89 -1.69", "Mo 0.00 0.00 0.70", "Mo 1.62 2.79 0.14", "Mo 3.23 0.01 0.14", "Mo -1.61 -2.80 0.14", "Mo -1.62 2.79 0.14", "Mo 1.61 -2.80 0.14", "Mo -3.23 0.01 0.14", "Se 3.21 1.86 -1.55", "Se 0.00 -3.71 -1.55", "Se -3.21 1.86 -1.55", "S 1.77 -1.02 1.79", "S 0.00 2.04 1.79", "S -1.77 -1.02 1.79"], "next_states_found": [{"higher_by_eV": {"HSE06": 0.62}, "net_spin_μB": 0, "structure": "One C lies 1.59 Å from the sheet's middle plane, in line with a site of Mo along the normal, with 3 Se at 1.89 and 1.93 (×2) Å and 1 Mo at 2.04 Å. Of the host's atoms, these have drawn apart: Mo–Se from 2.50 to 3.08 Å."}, {"higher_by_eV": {"HSE06": 1.26}, "net_spin_μB": 2, "structure": "One C lies 1.85 Å beyond the sheet's outer plane of atoms, in line with a site of Se along the normal, with 1 Se at 1.89 Å."}]}, {"charge": -1, "method": "HSE06", "net_spin_μB": 1, "structure": "One C lies 1.42 Å from the sheet's middle plane, in line with a site of Mo along the normal, with 3 Se at 1.92 Å and 1 Mo at 2.06 Å. Of the host's atoms, these have drawn apart: Mo–Se from 2.50 to 2.99 Å (×2) and Mo–Se from 2.50 to 3.20 Å.", "largest_moments_μB": ["Mo 1.17", "Mo -0.25", "Mo -0.25", "Mo 0.06", "Mo 0.06"], "Bader_charges_e": ["C -0.87"], "one_electron_levels_in_the_gap_eV": {"HSE06": ["0.07: up, filled, 68% on Mo, 18% on S, 13% on Se", "0.30: up, filled, 60% on Mo, 28% on S, 10% on Se", "0.58: up, filled, 64% on Mo, 17% on Se, 14% on S", "0.88: up, filled, 65% on Mo, 18% on Se, 15% on S", "0.18: down, filled, 58% on Mo, 30% on S, 11% on Se", "1.28: down, filled, 68% on Mo, 15% on Se, 14% on S"], "r²SCAN+rVV10 with spin–orbit coupling": ["0.24 (×2): filled", "0.70: filled", "0.93: filled", "1.17: filled"]}, "charge_correction_eV": 0.74, "nearest_atoms": ["C 0.00 0.00 -1.33", "Se -0.04 1.89 -1.67", "Se 1.61 -0.98 -1.67", "Se -1.63 -0.94 -1.69", "Mo 0.19 0.11 0.72", "Mo -3.23 0.02 0.12", "Mo -1.60 -2.81 0.12", "Mo 3.23 -0.13 0.17", "Mo 1.50 2.87 0.17", "Mo -1.66 2.80 0.13", "Mo 1.59 -2.84 0.13", "S -1.67 -0.96 1.70", "Se 3.13 1.81 -1.49", "Se -3.24 1.86 -1.57", "Se -0.01 -3.74 -1.56", "S -0.08 2.09 1.84", "S 1.77 -1.11 1.84"], "next_states_found": [{"higher_by_eV": {"HSE06": 1.36}, "net_spin_μB": 1, "structure": "One C lies 1.82 Å beyond the sheet's outer plane of atoms, in line with a site of Se along the normal, with 1 Se at 1.79 Å."}]}], "lowest_neutral_shapes_of_the_search": [{"method": "r²SCAN+rVV10, roughly, in the small cell", "above_the_lowest_eV": 0.0, "net_spin_μB": 0, "structure": "One C lies 0.03 Å beyond the sheet's outer plane of atoms, in line with a site of Mo along the normal, with 3 Se at 1.89 and 1.95 (×2) Å and 1 Mo at 2.06 Å. Of the host's atoms, these have drawn apart: Mo–Se from 2.52 to 3.12 Å."}, {"method": "r²SCAN+rVV10, roughly, in the small cell", "above_the_lowest_eV": 1.51, "net_spin_μB": 0, "structure": "One C lies 1.83 Å beyond the sheet's outer plane of atoms, in line with a site of Se along the normal, with 1 Se at 1.79 Å."}], "the_same_neutral_atoms_as_another_defect": {"lower_by_eV": {"HSE06": 1.75, "r²SCAN+rVV10": 1.9}, "method": "HSE06", "net_spin_μB": 0, "structure": "One Se lies 1.01 Å outwards and 0.59 Å sideways from a site of Se, with 1 C at 1.82 Å and 1 Mo at 2.79 Å. From it, that site's other neighbours are 2 Mo at 3.54 Å. One C lies 0.60 Å inwards and 0.21 Å sideways from a site of Se, with 1 Se at 1.82 Å and 3 Mo at 2.08 (×2) and 2.17 Å."}, "run_times": ["r²SCAN+rVV10 single point in our DFT code (48 atoms): 18 s on 4 vCPUs (AMD EPYC).", "r²SCAN+rVV10 rough relaxations of the search, up to eight in turn, in our DFT code, 20 runs (49 atoms): 90 to 1,281 s each on 4 vCPUs (AMD EPYC 9755).", "relaxations with a learned potential, and not DFT (49 atoms): 9 s on one shared H100.", "r²SCAN+rVV10 single point in our DFT code, 7 runs (108 to 109 atoms): 32 to 195 s each on 16 vCPUs (AMD EPYC, AMD EPYC 9755).", "r²SCAN+rVV10 relaxation in our DFT code, 11 runs (109 atoms): 97 to 370 s each on 16 vCPUs (AMD EPYC 9755).", "HSE06 single point in our DFT code (108 atoms): 18 s on one H200.", "HSE06 relaxation in our DFT code, 17 runs (109 atoms): 12 to 44 s each on one H100.", "r²SCAN+rVV10 search for a lower electronic state in our DFT code, 6 runs (109 atoms): 405 to 939 s each on 16 vCPUs (AMD EPYC 9755).", "HSE06 search for a lower electronic state in our DFT code, 6 runs (109 atoms): 34 to 93 s each on one H100.", "screened hybrid single point in our DFT code (108 atoms): 24 s on one H200.", "screened hybrid single point with a search for a lower electronic state in our DFT code, 5 runs (109 atoms): 35 to 103 s each on one H100.", "rev-vdW-DF2 single point in our DFT code (108 atoms): 30 s on 16 vCPUs (AMD EPYC).", "rev-vdW-DF2 relaxation with a search for a lower electronic state in our DFT code, 5 runs (109 atoms): 132 to 492 s each on 16 vCPUs (AMD EPYC 9755).", "r²SCAN+rVV10 spin–orbit single point in our DFT code (108 atoms): 14 s on one H200.", "r²SCAN+rVV10 spin–orbit single point with a search for a lower electronic state in our DFT code, 5 runs (109 atoms): 19 to 36 s each on one H100."]}